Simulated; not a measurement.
{"formula": "Rb3V5O14", "space_group": "P31m", "property": "orbital make-up of the electronic states", "method": {"name": "r²SCAN, with Löwdin's projections of the states", "program": "our DFT code", "known_error": "In our tests on 61 crystals, our DFT code and VASP agreed within 0.05 eV on a centre and 1 point on a share nine times in ten, but another choice of orbitals often changes a share by 10 to 60% of itself, and typically moves a centre by 0.1 eV, or by 0.3 for an early metal's d and 0.7 for a metal's p."}, "notes": ["Our DFT code projects the states on free atoms' orbitals, made orthogonal by Löwdin's method, and our own script averages over energy, so counts and shares are approximate.", "A shell's centre is the mean energy of the middle 80% of its filled states, over all its element's atoms, and its marks are the means around their 10% and 90% points. Its count includes its share of the bonds, so a formally empty shell has one too.", "What a shell has below the lowest energy that is counted, as in the 2s bands of N, O and F, is left out, so its count can be short.", "Energies are from the valence-band top, and states are counted down to −12 eV, or −17 for Rb 4p. A shell may have gaps between its marks, so its centre is a mean and needn't be a level. Weight in a distant band can pull a mark far out, and the centre too.", "The shares of the highest filled and the lowest empty state are means over any states that are degenerate with them. Those within 0.3 eV can differ, since a flatter band nearby can outweigh that state.", "The rest of the states lies in shells that aren't named, such as most elements' outer s, or in no orbital, as between the atoms. Most metals' empty p shells aren't projected on, so their neighbours' counts and shares take in part of that weight.", "These states are calculated without spin–orbit coupling, which would split Rb 4p.", "The remaining notes are on the crystal's structure and ground state.", "In our tests on thirteen oxides of pentavalent V, the gap in r²SCAN was from 13% narrower than the measured one to 30% wider, and more often wider."], "values": {"filled_shells": {"Rb 4p": {"electrons_per_atom": 6.0, "centre_eV": -8.19, "lower_mark_eV": -8.3, "upper_mark_eV": -8.1}, "V 3d": {"electrons_per_atom": 2.9, "centre_eV": -3.24, "lower_mark_eV": -4.3, "upper_mark_eV": -1.6}, "O 2p": {"electrons_per_atom": 4.8, "centre_eV": -2.16, "lower_mark_eV": -4.1, "upper_mark_eV": -0.5}}, "shares_within_0.3_eV_of_the_valence_band_top_percent": {"O 2p": 94, "V 3d": 5, "the rest": 1}, "shares_within_0.3_eV_of_the_conduction_band_bottom_percent": {"V 3d": 79, "O 2p": 19, "the rest": 2}, "shares_of_the_highest_filled_state_percent": {"O 2p": 96, "V 3d": 3, "the rest": 1}, "shares_of_the_lowest_empty_state_percent": {"V 3d": 82, "O 2p": 16, "the rest": 3}}, "structure": {"cell": {"a": 8.657, "c": 5.373}, "sites": [["Rb", "3c", 0.3855, 0, 0], ["V", "2b", "1/3", "2/3", 0.4774], ["V", "3c", 0.7701, 0, 0.4939], ["O", "2b", "1/3", "2/3", 0.7801], ["O", "3c", 0.1676, 0, 0.4336], ["O", "3c", 0.7461, 0, 0.789], ["O", "6d", 0.1688, 0.7081, 0.3667]], "relaxed_in": "r²SCAN", "starting_structure": "a measured one from the Crystallography Open Database"}, "ground_state": {"method": "r²SCAN", "program": "our DFT code", "energy_above_hull_meV_per_atom": 0, "magnetic_order": "none"}, "notes_on_the_results": {"notes": ["The highest energy at which Rb 4p holds most of the states is −8.12 eV, and the next band begins 3.65 eV above that."]}, "run_times": {"this_property": ["Our DFT code, r²SCAN single point with density of states (22 atoms, 80 k-points, 704-point k-mesh for the density of states): 51 s on 16 vCPUs (AMD EPYC)."]}}